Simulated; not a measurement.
{"series": "A molecule parts over two of the surface's atoms (the etchant: HBr; the proton's relay: none; the surface: bare GaSb(110); the atoms to which its halves are drawn: Ga and Sb; the earlier steps' gas: HBr)", "what_changes": "the number of earlier steps on that atom", "about": "These values are gathered from the members' own records, and the series may have further members that aren't given here. A pair of members is compared in the methods that have both. The methods disagree on it if two put it in opposite orders, each by more than any stated margin, and it's otherwise too close to tell if one is within that margin. Signs are counted likewise. A percentage is null where the mean size is within the margin. Agreement between methods doesn't show that they're right.", "quantities": [{"quantity": "the adsorption energy, in eV", "methods_and_checks": ["Plane-wave PAW DFT on slabs in VASP 6.6.1, with no zero-point terms. A learned potential proposed the structures, r²SCAN+rVV10 converged them, and any other method is a single point on those. This sort of step hasn't been checked against measurements. Where 17 saddles from the same search were set against experiments, mostly for small molecules on silicon and metals, r²SCAN+rVV10's energy from the gas was off by 0.38 eV on average (70% of their mean size), and too low in 16. These checks, and any counts of repeated searches, are from calculations in our DFT code, another code. The quickest 26 of 28 steps that were searched afresh in both codes had the same sort of outcome, though in one a search found only a part of the path. Their r²SCAN+rVV10 barriers and other energies differed by a mean 0.018 eV (under 2%), and by at most 0.05 eV but for two reaction energies (0.13 and 0.28 eV), whose searches probably found different products. The other 2 weren't compared. RPBE has no dispersion term, so can put a state that dispersion binds, as it does a large adsorbed molecule, far too high. The methods' agreement is therefore also counted without it."], "members": [{"member": "0", "r²SCAN+rVV10": -0.35, "HSE06-D3(BJ)": -0.45, "rev-vdW-DF2": -0.32, "RPBE": 0.09}, {"member": "2", "note": "Its own record lists a doubt. Its path starts with one bond already parted, for which no saddle was located. Its path starts after some of the surface's atoms have changed their bonds, whose barrier wasn't calculated. It counts from a form of the surface 0.13 eV below the prepared one. On its path the gas has already split at other atoms by the path's start, at -1.23 eV in r²SCAN+rVV10, and the way on to the named cation is uphill. In its path's product the new halogen also bridges to a second cation, Ga51.", "r²SCAN+rVV10": -0.59, "HSE06-D3(BJ)": -0.72, "rev-vdW-DF2": -0.54, "RPBE": -0.07}], "agreement": {"margin": 0.03, "all methods but RPBE": {"on_each_member's_sign": {"agree": 2, "disagree": 0}, "on_each_pair's_order": {"agree": 1, "disagree": 0}}, "all methods": {"on_each_member's_sign": {"agree": 1, "disagree": 1}, "on_each_pair's_order": {"agree": 1, "disagree": 0}}, "HSE06-D3(BJ) against r²SCAN+rVV10": {"on_each_member's_sign": {"agree": 2, "disagree": 0}, "on_each_pair's_order": {"agree": 1, "disagree": 0}, "mean_difference": -0.115, "mean_absolute_difference_as_percent_of_the_mean_size": 24.5, "mean_absolute_difference_in_changes_between_members_as_percent_of_their_mean_size": 12.5}, "rev-vdW-DF2 against r²SCAN+rVV10": {"on_each_member's_sign": {"agree": 2, "disagree": 0}, "on_each_pair's_order": {"agree": 1, "disagree": 0}, "mean_difference": 0.04, "mean_absolute_difference_as_percent_of_the_mean_size": 8.5, "mean_absolute_difference_in_changes_between_members_as_percent_of_their_mean_size": 8.3}, "RPBE against r²SCAN+rVV10": {"on_each_member's_sign": {"agree": 1, "disagree": 1}, "on_each_pair's_order": {"agree": 1, "disagree": 0}, "mean_difference": 0.48, "mean_absolute_difference_as_percent_of_the_mean_size": 102.1, "mean_absolute_difference_in_changes_between_members_as_percent_of_their_mean_size": 33.3}}}, {"quantity": "the reaction energy, in eV", "methods_and_checks": ["Plane-wave PAW DFT on slabs in VASP 6.6.1, with no zero-point terms. A learned potential proposed the structures, r²SCAN+rVV10 converged them, and any other method is a single point on those. This sort of step hasn't been checked against measurements. Where 17 saddles from the same search were set against experiments, mostly for small molecules on silicon and metals, r²SCAN+rVV10's energy from the gas was off by 0.38 eV on average (70% of their mean size), and too low in 16. These checks, and any counts of repeated searches, are from calculations in our DFT code, another code. The quickest 26 of 28 steps that were searched afresh in both codes had the same sort of outcome, though in one a search found only a part of the path. Their r²SCAN+rVV10 barriers and other energies differed by a mean 0.018 eV (under 2%), and by at most 0.05 eV but for two reaction energies (0.13 and 0.28 eV), whose searches probably found different products. The other 2 weren't compared. RPBE has no dispersion term, so can put a state that dispersion binds, as it does a large adsorbed molecule, far too high. The methods' agreement is therefore also counted without it."], "members": [{"member": "0", "note": "Its path ends as Br (on 1 Ga) + H (on 1 Sb). It's to the lowest product found, which is at another bond or site than the path. The path's own is -1.07 eV in r²SCAN+rVV10.", "r²SCAN+rVV10": -1.28, "HSE06-D3(BJ)": -1.39, "rev-vdW-DF2": -1.16, "RPBE": -0.71}, {"member": "1", "note": "Its own record lists a doubt. On its path the gas has already split at other atoms by the path's start, at -1.16 eV in r²SCAN+rVV10, and the way on to the named cation is uphill. In its path's product the new halogen also bridges to a second cation, Ga50. Its path ends as *GaBr–Br + H (on 1 Sb), where Br63 is shared with Ga50.", "r²SCAN+rVV10": -0.41, "HSE06-D3(BJ)": -0.3, "rev-vdW-DF2": -0.42, "RPBE": -0.09}, {"member": "2", "note": "Its own record lists a doubt. Its path starts after some of the surface's atoms have changed their bonds, whose barrier wasn't calculated. It counts from a form of the surface 0.13 eV below the prepared one. On its path the gas has already split at other atoms by the path's start, at -1.23 eV in r²SCAN+rVV10, and the way on to the named cation is uphill. In its path's product the new halogen also bridges to a second cation, Ga51. Its path ends as *GaBr₂–Br + H (on 1 Sb), where Br65 is shared with Ga51.", "r²SCAN+rVV10": -0.83, "HSE06-D3(BJ)": -0.93, "rev-vdW-DF2": -0.77, "RPBE": -0.31}], "agreement": {"margin": 0.03, "all methods but RPBE": {"on_each_member's_sign": {"agree": 3, "disagree": 0}, "on_each_pair's_order": {"agree": 3, "disagree": 0}}, "all methods": {"on_each_member's_sign": {"agree": 3, "disagree": 0}, "on_each_pair's_order": {"agree": 3, "disagree": 0}}, "HSE06-D3(BJ) against r²SCAN+rVV10": {"on_each_member's_sign": {"agree": 3, "disagree": 0}, "on_each_pair's_order": {"agree": 3, "disagree": 0}, "mean_difference": -0.0333, "mean_absolute_difference_as_percent_of_the_mean_size": 12.7, "mean_absolute_difference_in_changes_between_members_as_percent_of_their_mean_size": 25.3}, "rev-vdW-DF2 against r²SCAN+rVV10": {"on_each_member's_sign": {"agree": 3, "disagree": 0}, "on_each_pair's_order": {"agree": 3, "disagree": 0}, "mean_difference": 0.0567, "mean_absolute_difference_as_percent_of_the_mean_size": 7.5, "mean_absolute_difference_in_changes_between_members_as_percent_of_their_mean_size": 14.9}, "RPBE against r²SCAN+rVV10": {"on_each_member's_sign": {"agree": 3, "disagree": 0}, "on_each_pair's_order": {"agree": 3, "disagree": 0}, "mean_difference": 0.47, "mean_absolute_difference_as_percent_of_the_mean_size": 56.0, "mean_absolute_difference_in_changes_between_members_as_percent_of_their_mean_size": 28.7}}}]}